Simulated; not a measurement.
{"formula": "SrInGaF6", "space_group": "P312", "property": "band gap", "method": {"name": "HSE06, without phonons or spin–orbit coupling, but for the values that name the coupling", "program": "dft"}, "notes": ["HSE06's band edges were sought on its k-mesh, at points where the ground state's bands lie at or near their edges, and where its own levels pointed to a narrower gap. So a place that symmetry doesn't fix is usually taken from those bands, and is only rough.", "Coordinates of k are in the reciprocal axes of the conventional cell."], "structure": {"cell": {"a": 5.924, "c": 5.395}, "sites": [["Sr", "1a", 0, 0, 0], ["In", "1d", "1/3", "2/3", 0.5], ["Ga", "1e", "2/3", "1/3", 0], ["F", "6l", 0.3961, 0.0721, 0.8014]], "relaxed_in": "r²SCAN", "starting_structure": "a calculated one from the Alexandria database"}, "values": {"band_gap_eV": 4.79, "gap_type": "indirect", "valence_top_at": "near k = (0.33, 0.33, 0.24)", "conduction_bottom_at": "A", "least_direct_gap_eV": 4.97, "least_direct_gap_at": "A", "band_gap_with_spin_orbit_eV": 4.77}, "ground_state": {"method": "r²SCAN", "program": "dft", "energy_above_hull_meV_per_atom": 114, "band_gap_eV": 4.07, "magnetic_order": "none"}, "notes_on_the_results": {"notes": ["The gap with spin–orbit coupling is HSE06's, less the 0.02 eV that the coupling takes from the gap in r²SCAN on this structure."], "on_the_method": {"known_error": "In our tests on ten ionic halides to which it gave 4 to 6 eV, HSE06 was 1.1 to 2.6 eV narrower than the measured band gap."}}, "run_times": {"this_property": ["HSE06 single point with band energies (9 atoms, 4×4×4 k-mesh, bands at 2 k-points): 24 s on 16 vCPUs (AMD EPYC).", "r²SCAN+SOC single point with band energies (9 atoms, 80 k-points, with a search for the band edges over many further k-points): 14 s on 16 vCPUs (AMD EPYC).", "Together these used 10 vCPU-minutes.", "Of these, the runs added for a study of the band edges with spin–orbit coupling (methods run: r²SCAN+SOC) used 3.7 vCPU-minutes.", "A calculation may also rest on runs that weren't added for it."]}}